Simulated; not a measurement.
{"formula": "CsOH", "space_group": "Pnma", "property": "doping limits", "method": {"name": "r²SCAN supercells of the charged native defects, at one k-point, corrected for their size, and set against HSE06's band edges", "program": "VASP 6.6.1, with our DFT code for the band edges and the permittivity, and pydefect 0.10.1 for the correction", "known_error": "Where two crystals' limits differed by 0.75 eV or more, the one with the lower value had reached the higher measured carrier density in 26 of 26 p-type pairs, mostly against three oxides, and 36 of 47 n-type ones, and in wide gaps the limits can be too hopeful by 0.7 eV or more."}, "notes": ["The limits are from vacancies of Cs, O and H; the vacancy of a whole OH ion; interstitial Cs, O and H; the antisites O on Cs, O on H, Cs on O and H on O. Net charges are in brackets, with any spin. With its electrons paired, each is taken at its usual charges, or, if it has none, at growing charges of both signs, up to one that is too great for it, and beyond 4 only as far as its ions' full charges lead. Unpaired electrons are tried where one of those states has a level for them. A listed state needn't be the defect's stable one anywhere in the gap, and at a high charge may include carriers that the host traps beside it. No molecular ion was calculated as an interstitial. The supercell has 60 atoms, and its images lie 9.8 Å apart. There, at one mean-value k-point, away from Γ, VASP relaxed 41 defect structures with PBEsol, and then, with r²SCAN, each defect's best at each charge that it held. A relaxation stops, often at its first step in the second functional, once it is predicted to gain under 4 meV more in the first or 8 meV in the second, and that gain is counted. One that runs out of steps may have up to 50 meV left. The size correction (after Kumagai and Oba) uses a static permittivity of 10.5 to 12.3 by axis.", "A limit is the Fermi level at which the first of these native defects costs nothing, and says nothing of whether a dopant dissolves or is shallow.", "The remaining notes are on the crystal's structure and ground state.", "The gap in r²SCAN is typically 20 to 30% too narrow, by our tests."], "caution": "Some of these results are doubtful; see the notes after them.", "values": {"host_band_gap_eV": 5.43, "p_type_limit_above_valence_band_eV": 1.55, "n_type_limit_below_conduction_band_eV": 0.76, "growth_for_these_limits": "the best for each doping", "are_only_lower_bounds": true}, "structure": {"cell": {"a": 4.502, "b": 4.332, "c": 11.414}, "sites": [["Cs", "4c", 0.2466, 0.25, 0.1117], ["O", "4c", 0.222, 0.25, 0.844], ["H", "4c", 0.377, 0.25, 0.7849]], "relaxed_in": "r²SCAN", "starting_structure": "a calculated one from the Materials Cloud three-dimensional crystals database, as copied in the data set Massive Atomic Diversity"}, "ground_state": {"method": "r²SCAN", "program": "our DFT code", "energy_above_hull_meV_per_atom": 0, "magnetic_order": "none"}, "notes_on_the_results": {"notes": ["Aligned by the mean electrostatic potential, HSE06's valence-band top lies 0.82 eV below r²SCAN's, and its conduction-band bottom 0.08 eV above r²SCAN's, whose gap is 4.52 eV with the supercell's settings. The chemical potentials are bounded by the crystal's competing phases, calculated in our DFT code with r²SCAN at 0 K, and by H₂ and O₂ at 1000 K and 1 bar, with free energies from CODATA and the NIST-JANAF tables. Any lower form of its own formula is ignored.", "p-type limit: 1.55 eV, counted from the valence-band top into the gap. With the Fermi level there, the OH vacancy (+) and interstitial H (+) cost nothing. This is in the growth that favours p-type doping most, with chemical potentials, counted from the elements at 0 K, of −1.86 eV for Cs, −1.10 eV for O and −1.26 eV for H, in equilibrium with O₂ gas at 1000 K and 1 bar.", "In that growth, with the Fermi level at the valence-band top, the formation energies, in the order in which the donors would pin it, are −1.55 eV for the OH vacancy (+), −1.55 eV for interstitial H (+), −3.03 eV for the O vacancy (2+), −0.92 eV for O on H (2+, spin 1/2), −1.07 eV for O on H (3+), 0.26 eV for the O vacancy (+, spin 1/2), 0.40 eV for O on H (+), 0.42 eV for interstitial Cs (+) and 0.59 eV for H on O (+). For Cs on O (+) and Cs on O (3+) there is only a rough estimate from PBEsol, by which each would pin the Fermi level later. Around the OH vacancy (+), its nearest H (at first 2.15 Å away) moves about 0.1 Å inwards, counted from where the ion's middle was.", "n-type limit: 0.76 eV, counted from the conduction-band bottom into the gap. With the Fermi level there, the H vacancy (−) costs nothing. This is in the growth that favours n-type doping most, with chemical potentials, counted from the elements at 0 K, of 0.00 eV for Cs, −3.50 eV for O and −0.71 eV for H, in equilibrium with elemental Cs and H₂ gas at 1000 K and 1 bar.", "In that growth, with the Fermi level at the conduction-band bottom, the formation energies, in the order in which the acceptors would pin it, are −0.76 eV for the H vacancy (−), −0.51 eV for the Cs vacancy (−), −0.97 eV for interstitial O (2−), −1.39 eV for O on Cs (3−), −0.08 eV for interstitial H (−), 0.99 eV for O on Cs (2−, spin 1/2), 4.22 eV for Cs on O (3−, spin 1), 1.52 eV for interstitial O (−, spin 1/2), 1.64 eV for O on H (−) and 3.41 eV for O on Cs (−). For a lower form of O on Cs (−), O on H (3−) and Cs on O (−) there is only a rough estimate from PBEsol, by which each would pin the Fermi level later. Around the H vacancy (−), its nearest O (at first 0.97 Å away) moves about 0.2 Å outwards.", "HSE06 often falls short in a gap this wide. DD-RSH-CAM, a hybrid whose exact exchange follows the crystal's screening in r²SCAN, puts the band edges 7.8 eV apart, by our DFT code and without spin–orbit coupling. In oxides that is often 0.5 eV or more too wide. With its edges in place of HSE06's, the same defects would give a p-type limit of 3.21 eV and an n-type limit of 1.45 eV. That can't be trusted across so large a difference, but the limits from HSE06 are probably too hopeful.", "Interstitial Cs (2+), O on Cs (+) and H on O (2+) are left out, since each doesn't hold that charge here, and takes electrons from the valence band or from distant atoms. Whether a defect holds a charge was tested only in PBEsol or r²SCAN, so a state that is left out might be held with the Fermi level between r²SCAN's band edge and HSE06's. One of the runs for Cs on O (3−, spin 1) gave no usable energy, so a cheaper form may have been missed.", "A separate study of interstitial H found a state at a charge of +1 that isn't counted here. In the same growth it would put the p-type limit at 1.83 eV, so the one that is given may be too hopeful."]}, "run_times": {"this_property": ["Our DFT code, r²SCAN single point (12 atoms, 48 k-points): 8 s on 4 vCPUs (Intel Xeon).", "Our DFT code, HSE06 single point with band energies (12 atoms, 24 k-points, bands at 1 k-point): 27 s on 16 vCPUs (AMD EPYC).", "Our DFT code, r²SCAN single point with band energies (12 atoms, 96 k-points, bands at 4 k-points): 14 s on 4 vCPUs (Intel Xeon).", "Our DFT code, r²SCAN DFPT Γ-point phonons, permittivity and Born charges with their ground state (12 atoms, 48 k-points, further k-points of its own for the field's response): 19 s on 16 vCPUs (AMD EPYC).", "pydefect, finite-size charge corrections, 61 runs: 2 to 4 s each on 4 vCPUs, summing to 2.3 min.", "Our DFT code, r²SCAN DFPT permittivity and Born charges with their ground state (12 atoms, 48 k-points, further k-points of its own for the field's response): 9 s on 16 vCPUs (AMD EPYC).", "Our DFT code, RPA@r²SCAN dielectric matrix at one q-point with its ground state (12 atoms, 4 k-points, 929 empty bands, 150 eV screening cutoff): 31 s on 16 vCPUs (Intel Xeon).", "Our DFT code, DD-RSH-CAM single point (12 atoms, 24 k-points): 41 s on 16 vCPUs (Intel Xeon).", "Our DFT code, DD-RSH-CAM's screened stand-in single point with band energies (12 atoms, 24 k-points, bands at 1 k-point): 21 s on 16 vCPUs (AMD EPYC).", "Its runs, timed or not, include those on the perfect crystal, and any on an element, but not those behind its hull of competing phases."]}}